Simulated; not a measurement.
{"formula": "CaIrVO6", "space_group": "C2/c", "property": "orbital make-up of the electronic states", "method": {"name": "r²SCAN, with Löwdin's projections of the states", "program": "our DFT code", "known_error": "In our tests on 61 crystals, our DFT code and VASP agreed within 0.05 eV on a centre and 1 point on a share nine times in ten, but another choice of orbitals often changes a share by 10 to 60% of itself, and typically moves a centre by 0.1 eV, or by 0.3 for an early metal's d and 0.7 for a metal's p."}, "notes": ["Our DFT code projects the states on free atoms' orbitals, made orthogonal by Löwdin's method, and our own script averages over energy, so counts and shares are approximate.", "A shell's centre is the mean energy of the middle 80% of its filled states, over all its element's atoms, and its marks are the means around their 10% and 90% points. Its count includes its share of the bonds, so a formally empty shell has one too.", "What a shell has below the lowest energy that is counted, as in the 2s bands of N, O and F, is left out, so its count can be short.", "Energies are from the valence-band top, and states are counted down to −12 eV. A shell may have gaps between its marks, so its centre is a mean and needn't be a level. Weight in a distant band can pull a mark far out, and the centre too.", "The shares of the highest filled and the lowest empty state are means over any states that are degenerate with them. Those within 0.3 eV can differ, since a flatter band nearby can outweigh that state.", "The rest of the states lies in shells that aren't named, such as most elements' outer s, or in no orbital, as between the atoms. Most metals' empty p shells aren't projected on, so their neighbours' counts and shares take in part of that weight.", "The empty d shell of Ca is projected on for the shares, and not for the counts.", "The d shell of Ca is wide enough to take in part of the neighbours' states, so its weight in the filled states can be too high.", "These states are calculated without spin–orbit coupling, which would split Ir 5d.", "The remaining notes are on the crystal's structure and ground state.", "With spin–orbit coupling a gap in r²SCAN is usually too narrow, so it needn't be nearer the real one than the gap without.", "The magnetic orders were compared without spin–orbit coupling, which is strong on Ir, and can change which is lowest.", "r²SCAN can choose the wrong magnetic order, or give one to a crystal that really has none."], "caution": "The crystal's structure or ground state is in some doubt; see the notes after the results.", "values": {"filled_shells": {"Ir 5d": {"electrons_per_atom": 6.3, "centre_eV": -4.4, "lower_mark_eV": -6.7, "upper_mark_eV": -0.3}, "V 3d": {"electrons_per_atom": 2.9, "centre_eV": -4.17, "lower_mark_eV": -6.4, "upper_mark_eV": -1.2}, "O 2p": {"electrons_per_atom": 4.9, "centre_eV": -3.44, "lower_mark_eV": -6.2, "upper_mark_eV": -1.2}}, "shares_within_0.3_eV_of_the_valence_band_top_percent": {"O 2p": 54, "Ir 5d": 37, "V 3d": 6, "Ca 3d": 1, "the rest": 2}, "shares_within_0.3_eV_of_the_conduction_band_bottom_percent": {"Ir 5d": 44, "O 2p": 42, "V 3d": 11, "Ca 3d": 1, "the rest": 2}, "shares_of_the_highest_filled_state_percent": {"O 2p": 53, "Ir 5d": 39, "V 3d": 5, "Ca 3d": 1, "the rest": 2}, "shares_of_the_lowest_empty_state_percent": {"Ir 5d": 42, "O 2p": 37, "V 3d": 19, "Ca 3d": 1, "the rest": 2}}, "structure": {"cell": {"a": 4.964, "b": 8.633, "c": 10.358, "beta": 92.41}, "sites": [["Ca", "4a", 0, 0, 0], ["Ir", "4e", 0, 0.3394, 0.25], ["V", "4e", 0, 0.64, 0.25], ["O", "8f", 0.1285, 0.4931, 0.6339], ["O", "8f", 0.172, 0.1799, 0.6527], ["O", "8f", 0.1855, 0.1765, 0.153]], "relaxed_in": "r²SCAN", "starting_structure": "a calculated one from the Alexandria database"}, "ground_state": {"method": "r²SCAN", "program": "our DFT code", "energy_above_hull_meV_per_atom": 123, "magnetic_order": "antiferromagnetic"}, "notes_on_the_results": {"notes": ["The remaining notes are on the crystal's structure and ground state.", "The crystal's relaxation began in space group P-31c with 18 atoms in the primitive cell, and didn't keep that symmetry.", "The pattern of the opposed spins is in doubt, since the order that was lowest in rougher runs seems to lack a change of structure by which the ground state gained.", "Against the structure on which the magnetic orders were first compared, the lowest one's relaxation strains the crystal by up to 2.3% and shifts atoms by up to 0.23 Å.", "The ground state's band edges weren't searched for again with spin–orbit coupling, so its gap with that may be too wide.", "Without a U, the gap in r²SCAN of a compound with moments on an open d shell can be several times too narrow."]}, "run_times": {"this_property": ["Our DFT code, r²SCAN single point with density of states, 2 runs (36 atoms, 72 k-points, 504-point k-mesh for the density of states, spin-polarised): 2.7 to 3.3 min each on 16 vCPUs (AMD EPYC).", "Of these, the runs added for the analysis of the shells (methods run: r²SCAN) used 53 vCPU-minutes.", "Of these, the runs added for the analysis of the band edges (methods run: r²SCAN) used 43 vCPU-minutes.", "A calculation may also rest on runs that weren't added for it."]}}